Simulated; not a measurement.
{"formula": "K3OI", "space_group": "Pm-3m", "property": "point defect", "of": {"defect": "Ni on K's site"}, "method": {"name": "r²SCAN+rVV10 supercell at one k-point, searched from several starting structures in PBEsol, corrected for its size, and set against HSE06's band edges", "program": "VASP 6.6.1, with our DFT code for the band edges and the permittivity, and pydefect 0.10.1 for the correction", "known_error": "Twenty-nine levels of Ti to Cu, nearly all in tetrahedral semiconductors, were 0.2 eV from measured ones on average, but both in gaps of over 3.5 eV were 0.8 too high; formation energies were 0.5 eV off for Schottky and Frenkel pairs, nearly all in halides, and a like calculation of neutral oxygen vacancies was 0.8 eV off."}, "notes": ["Charges from +3 to −3 were calculated, in a supercell of 50 atoms whose images lie 11.7 Å apart. There, at one mean-value k-point, away from Γ, VASP relaxed 35 defect structures with PBEsol, and then, with r²SCAN+rVV10, the best at each charge that the defect held. A relaxation stops, often at its first step in the second functional, once it is predicted to gain under 4 meV more in the first or 8 meV in the second, and that gain is counted. One that runs out of steps may have up to 50 meV left. The size correction (after Kumagai and Oba) uses a static permittivity of 7.8.", "Only the nearest neighbours are listed, so longer bonds may be left out.", "The remaining notes are on the crystal's structure and ground state.", "The gap in r²SCAN+rVV10 is typically 20 to 30% too narrow, by our tests."], "caution": "Some of these results are doubtful; see the notes after them.", "structure": {"cell": {"a": 5.25}, "sites": [["K", "3c", 0, 0.5, 0.5], ["O", "1b", 0.5, 0.5, 0.5], ["I", "1a", 0, 0, 0]], "relaxed_in": "r²SCAN+rVV10", "starting_structure": "a measured one from the Crystallography Open Database"}, "values": {"stable_charges": null, "transition_levels": null, "formation_energy_with_fermi_level_at_valence_band_top_eV": null, "formation_energy_with_fermi_level_in_mid_gap_eV": null}, "ground_state": {"method": "r²SCAN+rVV10", "program": "our DFT code", "energy_above_hull_meV_per_atom": 0, "magnetic_order": "none"}, "notes_on_the_results": {"notes": ["The band edges are HSE06's, by our DFT code, 2.4 eV apart. Aligned by the mean electrostatic potential, HSE06's valence-band top lies 0.67 eV below r²SCAN+rVV10's, and its conduction-band bottom 0.18 eV above r²SCAN+rVV10's, whose gap is 1.51 eV with the supercell's settings. These values leave out spin–orbit coupling, which hardly changes the ground state's gap. Unless it is said below, a deep level stays put while those edges move, so its depth changes by that edge's shift.", "The defect's levels aren't settled, since at a charge of +3, −1, −2 and −3 a run didn't finish or didn't settle.", "The study goes on without counting those runs of the defect, so none of the numbers below is settled. That leaves no calculated state at a charge of +3 and −2, though one there may be stable. It may lie far lower, so any formation energy below may be far too high, and any charge beyond those that were calculated is a guess. As the Fermi level rises through the gap, the defect's charge goes from +1 to 0. (+1/0) lies 1.41 eV above the valence-band top and 0.97 eV below the conduction-band bottom.", "At a charge of +1, with two unpaired electrons and 68% of the atoms' spin on one Ni, it has 2 O at 1.71 Å, where K had 2 O at 2.62 Å, and 2 O atoms have moved 0.9 Å towards the defect's site. At a charge of 0, with one unpaired electron and 81% of the atoms' spin on one Ni, it has 2 O at 1.79 Å, where K had 2 O at 2.62 Å, and 2 O atoms have moved 0.8 Å towards the defect's site.", "Formation energy, not settled: 0.57 eV with the Fermi level in mid-gap (−0.62 eV at the valence-band top and 0.79 eV at the conduction-band bottom), under the conditions of growth that favour the defect most, with chemical potentials, counted from the elements at 0 K, of 0.00 eV for Ni and −0.30 eV for K, in equilibrium with solid K₁₀O₃I₄ from Alexandria and solid K₃NiO₂ from the Materials Project. Where the energy is below zero, the defect would form until it had moved the Fermi level.", "At a charge of 0 the defect can capture a hole from the valence-band top, which frees 1.41 eV. Its luminescence isn't settled, since its levels aren't, so these numbers are only for information. The atoms then move, by 3.1 amu^½ Å in mass-weighted distance, and give 0.67 eV to phonons, so the emission peaks at 0.73 eV. Of that relaxation, 0.29 eV is the correction for the cell's size, mostly for the ions' polarisation beyond it. The motion and its forces are only those within the cell. By the forces that set off that motion, the phonons' mean energy is 45 meV, and so the Huang–Rhys factor is 15. That makes the band 0.41 eV wide at half its height in the cold, and 0.49 eV at 300 K. The two states' parabolas cross 0.20 eV up, which is the classical barrier to capture without light. Any error in HSE06's gap passes into these energies.", "At a charge of −1, −2 and −3 at least one starting structure didn't settle, or rearranged the whole cell, and is left out. Where Ni has a partly filled d or f shell, its levels are less sure, since r²SCAN misplaces such a shell. At a charge of −1 a state with two unpaired electrons lay lowest in PBEsol, but had some of its charge in a band. So the one that was kept, with no unpaired electrons, may be an excited state, and that charge more stable than it seems.", "The remaining notes are on the crystal's structure and ground state.", "Learned potentials relaxed some other structures of this formula and put them higher, and DFT didn't calculate them, so one may still be lower."]}, "run_times": {"this_property": ["Our DFT code, r²SCAN single point, 2 runs (5 atoms): 5 s (54 k-points) and 5 s (256 k-points) on 4 vCPUs (AMD EPYC).", "Our DFT code, r²SCAN single point with band energies, 2 runs (5 atoms, 54 k-points): 5 s (bands at 2 k-points) and 7 s (bands at 36 k-points) on 4 vCPUs (AMD EPYC).", "Our DFT code, HSE06 single point (5 atoms, 54 k-points): 9 s on 16 vCPUs (AMD EPYC).", "Our DFT code, r²SCAN single point with band energies (5 atoms, 128 k-points, bands at 4 k-points): 6 s on 4 vCPUs (AMD EPYC).", "Our DFT code, r²SCAN DFPT Γ-point phonons, permittivity and Born charges with their ground state (5 atoms, 5×5×5 k-mesh, further k-points of its own for the field's response): 32 s on 4 vCPUs (AMD EPYC).", "pydefect, finite-size charge corrections, 35 runs: 1 to 3 s each on 4 vCPUs (AMD EPYC), summing to 72 s.", "Its runs, timed or not, include those on the perfect crystal, and any on an element, but not those behind its hull of competing phases."]}}